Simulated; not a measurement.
{"formula": "MnCoNiSn", "space_group": "F-43m", "property": "plasma frequency and Fermi velocity", "method": {"name": "r²SCAN", "program": "The DFT code and BoltzTraP2 26.3.1", "known_error": "In our tests on 28 metals, its plasma frequencies missed the measured ones by 13% in the median and were mostly too high, most of all in the magnets Fe and FeSn, at 1.7 and 2.6 times the measured."}, "notes": ["BoltzTraP2 interpolated the bands from 288 irreducible k-points. The sums over the Fermi surface are at 300 K, without spin–orbit coupling. The plasma frequency is Drude's, unscreened. All electrons are taken to have one mean free path λ, which isn't calculated. Correlations that make electrons heavier are left out.", "These are the figures of the magnetic order that is given, and can change much with that order.", "The remaining notes are on the crystal's structure and ground state.", "r²SCAN can give a metal moments that are too large, or that the real one lacks, and can choose the wrong order."], "structure": {"cell": {"a": 6.037}, "sites": [["Mn", "4a", 0, 0, 0], ["Co", "4c", 0.25, 0.25, 0.25], ["Ni", "4d", 0.75, 0.75, 0.75], ["Sn", "4b", 0.5, 0.5, 0.5]], "relaxed_in": "r²SCAN", "starting_structure": "a calculated one from the Alexandria database"}, "values": {"plasma_frequency_eV": 5.82, "rms_fermi_velocity_1e5_m_per_s": 8.9, "resistivity_times_mean_free_path_1e-16_ohm_m2": 15.0, "spin_polarisation_of_current_percent": 99}, "ground_state": {"method": "r²SCAN", "program": "dft", "energy_above_hull_meV_per_atom": 0, "magnetic_order": "ferromagnetic"}, "notes_on_the_results": {"notes": ["The mean plasma frequency is 5.80 eV for the majority spin and 0.44 eV for the minority spin, which add in squares. In these sums the two spins have 0.15 and 0.07 states per eV and atom, with root-mean-square velocities of 10.7 and 1.19 × 10⁵ m/s. With one relaxation time, the current's spin polarisation is 99%, in favour of the majority spin.", "The remaining notes are on the crystal's structure and ground state.", "The crystal's relaxation began in space group I-4m2 with 4 atoms in the primitive cell, and ended within 0.03 Å of the higher symmetry of space group F-43m."]}, "run_times": {"this_property": ["r²SCAN single point with band energies, 3 runs (4 atoms, 16×16×16 k-mesh, spin-polarised): from 11 s (bands at 126 k-points) to 24 s (bands at 288 k-points) on 16 vCPUs, summing to 50 s.", "BoltzTraP2, band interpolation and Boltzmann transport, 2 runs (4 atoms, 8 bands): 16 s (126 irreducible k-points) and 17 s (288 irreducible k-points) on 4 vCPUs (AMD EPYC).", "Together these used 16 vCPU-minutes."]}}